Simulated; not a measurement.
{"formula": "Au3Bi5Sb", "space_group": "P31m", "property": "orbital make-up of the electronic states", "method": {"name": "r²SCAN+rVV10, with Löwdin's projections of the states", "program": "our DFT code", "known_error": "In our tests on 61 crystals, our DFT code and VASP agreed within 0.05 eV on a centre and 1 point on a share nine times in ten, but another choice of orbitals often changes a share by 10 to 60% of itself, and typically moves a centre by 0.1 eV, or by 0.3 for an early metal's d and 0.7 for a metal's p."}, "notes": ["Our DFT code projects the states on free atoms' orbitals, made orthogonal by Löwdin's method, and our own script averages over energy, so counts and shares are approximate.", "A shell's centre is the mean energy of the middle 80% of its filled states, over all its element's atoms, and its marks are the means around their 10% and 90% points. Its count includes its share of the bonds, so a formally empty shell has one too.", "Energies are from the Fermi level, and states are counted down to −12 eV, or −17 for Bi 6s, Bi 6p, Sb 5s and Sb 5p. A shell may have gaps between its marks, so its centre is a mean and needn't be a level. Weight in a distant band can pull a mark far out, and the centre too.", "Densities of states are of both spins, and are converged to about 5%, except beside narrow peaks and in dips. Those at the Fermi level are averaged over about 0.1 eV, so beside a steep edge they take in its tail.", "The rest of the states lies in shells that aren't named, such as most elements' outer s, or in no orbital, as between the atoms. Most metals' empty p shells aren't projected on, so their neighbours' counts and shares take in part of that weight.", "These states are calculated without spin–orbit coupling, which would split Au 5d, Bi 6p and Sb 5p."], "caution": "The crystal's structure or ground state is in some doubt; see the notes after the results.", "structure": {"cell": {"a": 7.365, "c": 5.249}, "sites": [["Au", "3c", 0.3264, 0, 0], ["Bi", "2b", "1/3", "2/3", 0.2683], ["Bi", "3c", 0.6614, 0, 0.7205], ["Sb", "1a", 0, 0, 0.2588]], "relaxed_in": "r²SCAN+rVV10", "starting_structure": "a calculated one, made by putting other elements into a structure from the Materials Project or the Crystallography Open Database and relaxing it with the learned potential PET-OMat"}, "values": {"filled_shells": {"Au 5d": {"electrons_per_atom": 9.6, "centre_eV": -5.1, "lower_mark_eV": -5.8, "upper_mark_eV": -4.0}, "Bi 6s": {"electrons_per_atom": 1.9, "centre_eV": -10.94, "lower_mark_eV": -12.4, "upper_mark_eV": -5.3}, "Bi 6p": {"electrons_per_atom": 3.2, "centre_eV": -2.92, "lower_mark_eV": -6.6, "upper_mark_eV": -0.5}, "Sb 5s": {"electrons_per_atom": 1.8, "centre_eV": -9.08, "lower_mark_eV": -10.7, "upper_mark_eV": -3.4}, "Sb 5p": {"electrons_per_atom": 3.4, "centre_eV": -2.91, "lower_mark_eV": -6.3, "upper_mark_eV": -0.5}}, "states_at_the_fermi_level_per_eV_per_atom": 0.47, "mean_states_per_eV_per_atom_in_ranges_from_the_fermi_level": {"−1.5 to 0 eV": 0.53, "−0.3 to 0 eV": 0.48, "0 to 0.3 eV": 0.45, "0 to 1.5 eV": 0.46}, "shares_at_the_fermi_level_percent": {"Bi 6p": 69, "Sb 5p": 13, "Au 5d": 7, "Bi 6s": 3, "Sb 5s": 1, "the rest": 7}, "states_at_the_fermi_level_per_eV_per_atom_of_its_element": {"Au 5d": 0.098, "Bi 6s": 0.03, "Bi 6p": 0.58, "Sb 5s": 0.039, "Sb 5p": 0.57}}, "ground_state": {"method": "r²SCAN+rVV10", "program": "our DFT code", "energy_above_hull_meV_per_atom": 19, "magnetic_order": "none"}, "notes_on_the_results": {"notes": ["Within 1.5 eV of the Fermi level the density of states, per eV and atom and averaged over about 0.1 eV, is highest (0.59) at the lower end of that range. Within 1.5 eV of the Fermi level it is lowest (0.38) at +0.65 eV.", "The remaining notes are on the crystal's structure and ground state.", "The crystal's relaxation moved far from the starting structure."]}, "run_times": {"this_property": ["Our DFT code, r²SCAN+rVV10 single point with density of states (9 atoms, 252 k-points, 1,573-point k-mesh for the density of states): 43 s on 16 vCPUs (AMD EPYC)."]}}